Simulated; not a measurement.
{"formula": "La7In3", "space_group": "Immm", "property": "electric field gradients and quadrupole couplings", "method": {"name": "r²SCAN", "program": "dft", "known_error": "In our tests on 74 crystals, 83 quadrupole couplings of various elements lay typically 10% from the measured ones, and within 25% four times in five, though small ones can be far off."}, "notes": ["The gradients are for atoms at rest. Vzz is the tensor's principal value of largest size. A coupling is the size of eQVzz/h, for the isotope's tabulated quadrupole moment Q (Stone, IAEA, INDC(NDS)-0833, 2021). A site's number counts its element's sites in the structure's order.", "Spin–orbit coupling is left out, which can move the gradients at and beside In. In our tests it moved some heavy elements' by next to nothing, and Bi's in Bi₂Se₃ by over half."], "caution": "Some of these results are doubtful; see the notes after them.", "values": {"sites": {"La1": {"Vzz_1e21_V_per_m2": 17.5, "asymmetry": 0.28, "isotope": "139La", "quadrupole_coupling_size_MHz": 87.2, "highest_NQR_line_MHz": 18.5}, "La2": {"Vzz_1e21_V_per_m2": -6.01, "asymmetry": 0.86, "isotope": "139La", "quadrupole_coupling_size_MHz": 29.9, "highest_NQR_line_MHz": 5.9}, "La3": {"Vzz_1e21_V_per_m2": 9.0, "asymmetry": 0.87, "isotope": "139La", "quadrupole_coupling_size_MHz": 44.8, "highest_NQR_line_MHz": 8.83}, "In1": {"Vzz_1e21_V_per_m2": -1.77, "asymmetry": 0.28, "Vzz_axis": "along c (towards a neighbouring La)", "isotope": "115In", "quadrupole_coupling_size_MHz": 33.1, "highest_NQR_line_MHz": 5.48}, "In2": {"Vzz_1e21_V_per_m2": 2.97, "asymmetry": 0.05, "Vzz_axis": "along a", "isotope": "115In", "quadrupole_coupling_size_MHz": 55.5, "highest_NQR_line_MHz": 9.25}}}, "structure": {"cell": {"a": 5.549, "b": 7.088, "c": 16.586}, "sites": [["La", "2a", 0, 0, 0], ["La", "4j", 0.5, 0, 0.2947], ["La", "8l", 0, 0.2224, 0.4004], ["In", "2d", 0.5, 0, 0.5], ["In", "4i", 0, 0, 0.1977]], "relaxed_in": "r²SCAN", "starting_structure": "a calculated one from the Alexandria database"}, "ground_state": {"method": "r²SCAN", "program": "dft", "energy_above_hull_meV_per_atom": 9, "magnetic_order": "none"}, "notes_on_the_results": {"notes": ["By Löwdin's projections, In1's p orbital along the axis of Vzz holds 0.80 electrons, and the two across it 0.79 each on average; In2's p orbital along the axis of Vzz holds 0.75 electrons, and the two across it 0.81 each on average. These counts move charge from anions to cations, so they compare only between sites with like neighbours, and to about 0.03 electron. In our tests an imbalance of under 0.2 electron followed the gradient poorly.", "At La1, La2 and La3, a coarser mesh of k-points may change the gradient by up to a quarter, or by 0.04 × 10²¹ V/m² where it is small.", "Where the asymmetry is near 1, Vzz's sign and axis say little."]}, "run_times": {"this_property": ["r²SCAN single point with electric field gradients, 2 runs (10 atoms): 16 s (576 k-points) and 31 s (1,296 k-points) on 16 vCPUs (AMD EPYC).", "r²SCAN single point (10 atoms, 320 k-points): 54 s on 4 vCPUs (AMD EPYC).", "Together these used 16 vCPU-minutes."]}}